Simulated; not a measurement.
{"formula": "Sc3Cu8", "space_group": "C2/m", "property": "Bader charges", "method": {"name": "r²SCAN, with Bader's analysis of the density", "program": "our DFT code", "known_error": "In our tests on over 100 crystals, our DFT code's and VASP's mean charges of an element differed by 0.01 e in the median, and by about 0.3 e at most, in perchlorates, where our DFT code's match a calculation with all the electrons."}, "notes": ["Sites are numbered by element in the order of the structure's list, and are given only where an element's atoms differ by 0.05 e or more.", "A Bader charge is not an oxidation state: in a salt it's usually smaller, and in an alloy it also counts how the atoms share the space.", "Our own script averages the atoms' charges, and gives any maximum of the density on a bond between two like atoms of a non-metal or metalloid to those atoms.", "Electrons between the atoms, as in an electride, count as an atom's unless the density has a maximum there."], "values": {"mean_charges_e": {"Sc": 1.53, "Cu": -0.57}, "charges_of_unlike_sites_e": {"Cu1": -0.53, "Cu2": -0.54, "Cu3": -0.71, "Cu4": -0.51}, "mean_basin_volumes_Å3": {"Sc": 10.3, "Cu": 15.5}}, "structure": {"cell": {"a": 8.512, "b": 3.747, "c": 10.123, "beta": 105.87}, "sites": [["Sc", "2a", 0, 0, 0], ["Sc", "4i", 0.1076, 0, 0.6453], ["Cu", "4i", 0.1643, 0, 0.2707], ["Cu", "4i", 0.2722, 0, 0.9093], ["Cu", "4i", 0.3656, 0, 0.5439], ["Cu", "4i", 0.4498, 0, 0.1771]], "relaxed_in": "r²SCAN", "starting_structure": "a calculated one from the Alexandria database"}, "ground_state": {"method": "r²SCAN", "program": "our DFT code", "energy_above_hull_meV_per_atom": 72, "magnetic_order": "none"}, "run_times": {"this_property": ["Our DFT code, r²SCAN single point with Bader charges (11 atoms, 588 k-points): 13 s on 16 vCPUs (AMD EPYC)."]}}